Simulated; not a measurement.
{"formula": "KPb", "space_group": "I4_1/acd", "property": "refractive index and optical absorption", "method": {"name": "r²SCAN by independent particles, moved to HSE06's gap, without excitons, local fields, phonons or spin–orbit coupling", "program": "dft", "known_error": "In our tests on 54 crystals with direct gaps over 1.2 eV, it missed the refractive index measured below the gap by 3% on average, while Abbe numbers were about a quarter too high, and absorption near the edge was often only half the measured."}, "caution": "Some of these results are doubtful; see the notes after them.", "structure": {"origin_choice": 2, "cell": {"a": 11.614, "c": 19.024}, "sites": [["K", "16e", 0.1315, 0, 0.25], ["K", "16f", 0.1234, 0.3734, 0.125], ["Pb", "32g", 0.063, 0.1317, 0.4332]], "relaxed_in": "r²SCAN", "starting_structure": "a measured one from the Crystallography Open Database"}, "values": {"refractive_index_at_long_wavelengths": 3.77, "electronic_permittivity": 14.2, "refractive_index_at_589_nm": 3.52, "refractive_index_at_589_nm_by_polarisation": {"across c": 3.7, "along c": 3.13}, "birefringence_at_long_wavelengths": 0.086, "birefringence_at_589_nm": 0.578, "abbe_number": null, "onset_of_direct_absorption_at_1_per_μm_eV": 1.07, "onset_above_band_gap_eV": 0.3, "onset_of_direct_absorption_at_10_per_μm_eV": 1.32, "direct_absorption_at_589_nm_per_μm": 65, "efficiency_of_an_ideal_solar_cell_0.5_μm_thick_by_direct_absorption_percent": 20.0}, "ground_state": {"method": "r²SCAN", "program": "dft", "energy_above_hull_meV_per_atom": 0, "magnetic_order": "none"}, "notes_on_the_results": {"notes": ["Every transition is moved up by 0.08 eV, which makes the least direct gap 0.99 eV, as in HSE06. The band gap in HSE06 is 0.76 eV, and without phonons nothing is absorbed between the two.", "The transition across r²SCAN's least direct gap, at Γ, is allowed: its Kane energy 2|p|²/m is 1.41 eV, as a mean over polarisations (0.00 across c and 4.2 along c).", "The polarisations' onsets lie close together: their spread, from where one reaches 1 per μm to where all do, is 0.04 eV.", "Up to 8 eV, the mean ε₂, smoothed by 0.1 eV, has a peak of 27 at 1.7 eV.", "Light of 589 nm lies above the direct gap, so the index there is the real part of a complex one, which we haven't tested and which can change fast with the wavelength. The mean index doesn't rise from 656 nm to 486, where it is 3.74 and 2.21, so it has no Abbe number.", "Sunlight (AM1.5G) offers 57.0 mA/cm² above the band gap of 0.76 eV, of which a film 500 nm thick on a mirror, with no reflection at its front, absorbs 45.7 by direct transitions. With only the radiative loss of a perfect absorber with that gap, a film's efficiency would be 20.0%.", "Spin–orbit coupling, which is left out, narrows the least direct gap by 0.10 eV, and may move the onsets by as much.", "The onsets share the error of HSE06's gap. In our tests on 27 semiconductors to which it gave under 1 eV, HSE06 missed the measured gap by 0.2 eV on average.", "The remaining notes are on the crystal's structure and ground state.", "Spin–orbit coupling narrows the gap in r²SCAN little, if at all. In our tests on such compounds of Pb, Bi or Po, that gap was typically 20 to 30% narrower than HSE06's, which may itself be too wide."]}, "run_times": {"this_property": ["HSE06 single point with band energies (32 atoms, 9 k-points, bands at 8 k-points): 69 s on 32 vCPUs (AMD EPYC).", "r²SCAN single point with independent-particle optics (32 atoms, 3×3×3 k-mesh, 397 bands, k·p interpolation between the k-points): 84 s on 16 vCPUs (AMD EPYC).", "r²SCAN single point with independent-particle optics (32 atoms, 3×3×3 k-mesh, 1 k-point for the optics, 56 empty bands): 29 s on 16 vCPUs (AMD EPYC).", "Together these used 67 vCPU-minutes."]}}